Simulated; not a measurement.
{"formula": "Sr3Ag2Fe2O5S2", "space_group": "I4/mmm", "property": "band gap", "method": {"name": "HSE06, without phonons or spin–orbit coupling", "program": "dft", "known_error": "In our tests on 44 magnetic insulators of 3d metals, HSE06 missed the measured gap, mostly an edge of absorption, by 0.7 eV on average, and was usually too wide."}, "notes": ["Whether the gap is direct is judged in the zone of the magnetic cell, which is twice as large as the crystal's primitive cell and folds its bands.", "Excitations within a partly filled d shell can absorb light far below this gap.", "The remaining notes are on the crystal's structure and ground state.", "r²SCAN can choose the wrong magnetic order, or give one to a crystal that really has none."], "values": {"band_gap_eV": 2.52, "gap_type": "direct", "least_direct_gap_eV": 2.52}, "structure": {"cell": {"a": 3.954, "c": 27.646}, "sites": [["Ag", "4d", 0, 0.5, 0.25], ["Sr", "2a", 0, 0, 0], ["Sr", "4e", 0, 0, 0.1339], ["Fe", "4e", 0, 0, 0.4325], ["O", "2b", 0, 0, 0.5], ["O", "8g", 0, 0.5, 0.0766], ["S", "4e", 0, 0, 0.3157]], "relaxed_in": "r²SCAN", "starting_structure": "a calculated one from the Alexandria database"}, "ground_state": {"method": "r²SCAN", "program": "dft", "energy_above_hull_meV_per_atom": 27, "band_gap_eV": 1.8, "magnetic_order": "antiferromagnetic"}, "run_times": {"this_property": ["HSE06 single point with band energies (28 atoms, 20 k-points, bands at 8 k-points, spin-polarised): 98 s on 16 vCPUs (AMD EPYC)."]}}